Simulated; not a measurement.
{"formula": "BaLa4Mn5O15", "space_group": "C2/m", "property": "magnetic moments under pressure", "method": {"name": "r²SCAN+U (U = 1.7 eV on Mn), from cells of slightly less and more volume with the shape and atoms relaxed, at 0 K", "program": "dft", "known_error": "In our tests of r²SCAN on three strongly magnetic metals, the net moment's fall with pressure was within 12% of the measured one in two of them, but three times too small in YFe₂, and in 29 crystals whose d ln m/d ln V was 1 or more, another meta-GGA found no magnetic order in half, and typically differed by a factor of two in the rest."}, "notes": ["The remaining notes are on the crystal's structure and ground state.", "r²SCAN+U can choose the wrong magnetic order, or give one to a crystal that really has none."], "caution": "Some of these results are doubtful; see the notes after them.", "structure": {"cell": {"a": 16.58, "b": 5.531, "c": 6.773, "beta": 105.8}, "sites": [["Ba", "2a", 0, 0, 0], ["La", "4i", 0.2008, 0, 0.7973], ["La", "4i", 0.4013, 0, 0.5934], ["Mn", "2c", 0, 0, 0.5], ["Mn", "4i", 0.2013, 0, 0.2997], ["Mn", "4i", 0.3997, 0, 0.1007], ["O", "2b", 0, 0.5, 0], ["O", "4f", 0.25, 0.25, 0.5], ["O", "4i", 0.1038, 0, 0.4088], ["O", "4i", 0.3043, 0, 0.2181], ["O", "8j", 0.0504, 0.2568, 0.6899], ["O", "8j", 0.1587, 0.2546, 0.0976]], "relaxed_in": "r²SCAN+U (U = 1.7 eV on Mn)", "starting_structure": "a calculated one from the Alexandria database"}, "values": {"log_moment_slope_with_log_volume": 0.33, "hydrostatic_bulk_modulus_GPa": 176}, "ground_state": {"method": "r²SCAN+U", "program": "dft", "energy_above_hull_meV_per_atom": 11, "magnetic_order": "ferromagnetic", "kind_of_order_is_decided_in_this_method": false}, "notes_on_the_results": {"notes": ["With 2% less and more volume (steps of 0.02 in ln V), and the shape and atoms relaxed, in the same magnetic order, the pressure changes by +3.72 and −3.34 GPa, which is a bulk modulus of 176 GPa. Each 1% of volume changes a by 0.32%, b by 0.32% and c by 0.35%, and the angles too.", "The integral of the spin density's size, which is 0.83 μB per atom, changes by −0.63% when squeezed and by +0.67% when stretched, so d ln m/d ln V is 0.33. The net moment doesn't change.", "Its elastic constants didn't settle whether the structure is mechanically stable, and these results are for it with its symmetry kept.", "The remaining notes are on the crystal's structure and ground state.", "The crystal comes out as a metal with its U, which suits insulators: a U favours moments, and an order of charges or orbitals that would open a gap can be missed."]}, "run_times": {"this_property": ["r²SCAN+U relaxation in a fixed cell, 7 runs (25 atoms, 324 k-points, spin-polarised): from 83 s (3 steps) to 2.8 min (5 steps) on 16 vCPUs (AMD EPYC), summing to 14 min."]}}